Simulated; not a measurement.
{"formula": "BaZrF6", "space_group": "Cmme", "property": "relaxed structure and formation energy", "method": {"name": "r²SCAN", "program": "dft", "known_error": "On oxides and halides in our tests, it missed measured formation enthalpies by 0.07 eV per atom and volumes by 1% on average. Its competing phases and elements may have used any of our builds. Put on one zero, their energies agreed within 0.13 meV per atom in nine of ten, but about one magnetic run in fifty ended in another state."}, "notes": ["A learned potential took the relaxation's first steps, and DFT finished it. No distortion of lower symmetry was looked for, except any that an order of spins or orbitals brings, so the crystal may be unstable against one.", "The hull is built from a list of measured and predicted phases of these elements, in the same method. Most of those were relaxed by a learned potential and then loosely by DFT, which in a few left the potential's cell as it was.", "In our tests the cohesive energies of 22 transition metals missed by 0.4 eV per atom on average, and a compound carries its elements' errors in proportion.", "A label such as F1 counts that element's sites, in the structure's order.", "The formation energy is relative to bcc Ba, ω-Zr (lower in r²SCAN than its usual form) and F₂ molecules.", "A real form can lie above another if it is made at high pressure or temperature. DFT can also misrank two forms, as r²SCAN puts rutile above anatase, and hcp Co above bcc.", "The gap of a halide in r²SCAN is typically 25 to 35% too narrow, by our tests."], "caution": "Some of these results are doubtful; see the notes after them.", "structure": {"cell": {"a": 7.626, "b": 11.514, "c": 5.464}, "sites": [["Ba", "4g", 0, 0.25, 0.4377], ["Zr", "4a", 0.25, 0, 0], ["F", "8m", 0, 0.0658, 0.1586], ["F", "16o", 0.1924, 0.1265, 0.7518]], "relaxed_in": "r²SCAN", "before_relaxation": {"source": "a measured one from the Crystallography Open Database", "space_group": "Cmme", "cell": {"a": 7.681, "b": 11.357, "c": 5.511}, "sites": [["Ba", "4g", 0, 0.25, 0.4416], ["Zr", "4a", 0.25, 0, 0], ["F", "8m", 0, 0.07, 0.153], ["F", "16o", 0.198, 0.125, 0.753]]}}, "values": {"formation_energy_eV_per_atom": -4.164, "energy_above_hull_meV_per_atom": 9, "cohesive_energy_eV_per_atom": 5.79, "band_gap_eV": 7.19, "gap_is_direct": false, "least_direct_gap_eV": 7.23, "density_g_per_cm3": 4.74, "volume_Å3_per_atom": 14.99, "magnetic_order": "none", "dimensions_of_bonding": 3, "is_polar": false, "nearest_neighbours_Å": {"Zr–F": 2.04, "Ba–F": 2.61}, "neighbours": {"Ba": "10 F (2 at 2.61, 4 at 2.67 and 4 at 2.93 Å)", "Zr": "8 F (4 at 2.04 and 4 at 2.23 Å)", "F1": "2 Zr at 2.23 Å (118° apart) and 1 Ba at 2.61 Å", "F2": "1 Zr at 2.04 Å and 2 Ba at 2.67 and 2.93 Å"}, "shortest_distances_of_other_pairs_Å": {"Zr–Zr": 3.81, "Ba–Ba": 3.87}, "lowest_mixture_of_other_formulas": [{"formula": "Ba2ZrF8", "space_group": "Pnma", "share_of_atoms": 0.688, "formation_energy_eV_per_atom": -4.216, "structure_is_from": "the Materials Project"}, {"formula": "ZrF4", "space_group": "P2_1/c", "share_of_atoms": 0.312, "formation_energy_eV_per_atom": -4.045, "structure_is_from": "the Materials Project"}], "energy_above_that_mixture_meV_per_atom": -2}, "measured": ["Measured at 293 K: a = 7.681 Å, b = 11.357 Å and c = 5.511 Å (Mehlhorn and Hoppe, Zeitschrift für anorganische und allgemeine Chemie, 1976; COD 1545777). The relaxed volume is 0.2% smaller. In the measured cell, the relaxed fractional coordinates put every atom within 0.06 Å of its measured place.", "Measured: volume 15.02 Å³/atom (293 K, diffraction)."], "notes_on_the_results": {"notes": ["Through its 10 F, Ba shares faces with 2 Ba, edges with 4 Zr, and corners with 4 Zr. Through its 8 F, Zr shares edges with 4 Ba and 2 Zr, and corners with 4 Ba.", "The crystal lies 9 meV per atom above another structure of this formula, a measured one (COD 2106543) in space group P2_1/c. That structure has a formation energy of −4.173 eV per atom and 14.2 Å³ per atom, and is listed with 32 atoms in its primitive cell. On its own mesh of k-points, that structure's gap is 7.3 eV in r²SCAN.", "The relaxed crystal is itself among the listed phases, one from the Materials Project, and the Materials Project or the COD lists a sample in its space group.", "No moments survive from a start with parallel spins.", "The band gap is indirect, from Γ to the zone-boundary point k = (0, 1, 0). The least direct gap lies at the zone-boundary point k = (0, 1, 0). Here k is in the reciprocal axes of the conventional cell."]}, "run_times": {"relaxation_and_ground_state": ["r²SCAN single point, 2 runs (16 atoms): 14 s (48 k-points, spin-polarised) and 17 s (192 k-points) on 4 vCPUs (AMD EPYC).", "r²SCAN relaxation (16 atoms, 48 k-points, 5 steps): 14 s on 4 vCPUs (AMD EPYC).", "r²SCAN single point with band energies (16 atoms, 48 k-points, bands at 70 k-points): 7 s on 16 vCPUs (AMD EPYC).", "r²SCAN single point with band energies (16 atoms, 48 k-points, bands at 8 k-points): 7 s on 4 vCPUs (AMD EPYC).", "Together these used 5.3 vCPU-minutes."]}}